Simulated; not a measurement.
{"film": "amorphous In–Hf–Zn oxide (In:Hf:Zn = 3:1:2)", "defect": "an oxygen vacancy", "series": "Oxygen vacancies in amorphous In–Hf–Zn oxide (In:Hf:Zn = 3:1:2), from site to site", "method": "Plane-wave PAW DFT in our DFT code, at the one k-point (¼, ¼, ¼) and at the film's own fixed lattice. r²SCAN found the structures, with the middle of a smooth cutoff at 330 eV in the searches and then at 540 eV. HSE06, DD-PBE0 and HISS are single points at those structures, at 510 eV. DD-PBE0 has 1/ε∞ = 0.251 of exact exchange, by the film's calculated ε∞, and HISS is a double range-separated hybrid. An even number of electrons was relaxed without spin, and then tested for a lower magnetic state in r²SCAN, but in the hybrids only at saddles with a narrow gap. \"HSE06, relaxed\" is no single point, but has each structure converged again in HSE06. At each charge DFT relaxed starting structures about the site, and for a full shell that stayed there a learned potential proposed more. The lowest form at the site was taken, which needn't be the lowest in the cell. Where hops were searched, it then settled, step by step, into any lower minimum that it reaches with its electrons kept, either over less than 0.2 eV or, if that minimum is no hop away, by a way no higher than its lowest hop. Values are for the settled form unless they say otherwise. A vacancy lies at that O site of the perfect film which is left over when all O are matched to those by the least movement, so it can move while trapped electrons stay on some of the same metals. An ionised one often settles at another site, and its main level then includes that move. Annealing, which wasn't done, would let an ionised one find lower sites and the glass close up further about it, and so raise its levels. Where no other start held two electrons, some moved metals or an O by 1 to 3 Å to make room for them, and how fast such a form arises is unknown. A formation energy has the Fermi level at the conduction edge, counts O from ½O₂ and H from ½H₂ at rest, and has Kumagai and Oba's correction for a charge's images. A level (q/q′) is the Fermi level at which those charges tie. Levels are counted from the same method's conduction edge in the perfect cell, with its atoms at rest, so a negative one is in the gap and a positive one in the band. That edge is at Γ, from a 2×2×2 mesh. Electrons that spread over more than a quarter of the atoms are the band's, and give no value. Atoms' shares and charges, lengths and harmonic wavenumbers are r²SCAN's. A free energy adds the ideal gas and three modes for each atom that comes or goes, and no other change in the film's vibrations or edges. To see whether the glass itself had relaxed, each full shell's form was undone, with any missing O put back in the best of up to 25 holes. A form one hop away wasn't, and may include such a gain. It's the end of one of the lowest few hops, and others may end lower. A metal counts as bonded to O and to H within 2.65 and 2.45 Å for In, 2.75 and 2.45 Å for Hf and 2.5 and 2.25 Å for Zn. A bond to O is broken or made if it passes that by 0.15 Å on both sides. Coordinates are in Å from the O, the vacant site, the H or the middle of two H.", "film's_making": "The film is modelled by 6 cubic and periodic cells of 145 atoms, with no surface and no hydrogen of their own. They're fully oxidised (In at +3, Hf at +4, Zn at +2), so no cation dopes them, and they have no carriers. A learned potential cooled each from a melt, at 30 K/ps from 1,900 to 700 K, at no pressure. Its cations began mixed at random, and cells so small can't show whether they would separate. 1 more of this film's cells was dropped for beginning to crystallise. r²SCAN relaxed the cells to zero pressure, though a cube keeps a shear stress, mostly of 1 to 2 GPa, and aged them: it put a vacancy (neutral, and +2) or a proton at each O, or a hydride beside each metal atom, relaxed, undid that and relaxed again, and kept forms that were over 0.04 eV lower with no O–O or metal–metal bond. A wider search can still find lower ones. A sputtered or ALD film isn't made so, and its structure may differ.", "known_errors": "A random sample of defects was repeated, across some tens of amorphous oxides of In or Sn with various other cations. At the same structures, 34 r²SCAN levels differed in VASP by 0.03 eV, and 70 formation energies by 0.05 (root mean squares; 2 and 4% of the gap). From each method's conduction edge, 136 levels lay on average 0.53 eV higher in r²SCAN than in the RPA with G₀W₀'s edge, and 0.38 higher in HSE06 (20 and 14% of G₀W₀'s gap). DD-PBE0's and HISS's differed from the RPA's by 2 and 4% of it (root mean squares), though their gaps are 19 and 23% wider. None of those was a one-electron level, or that of a hydroxyl's own search. The following tests are of the same methods in amorphous In–Ga–Zn oxides, and not in this film. At 34 sites r²SCAN's search was repeated with twice the effort and another seed. Of their 60 forms, 49 kept their energy within 0.05 eV. Seven came out lower, by up to 0.4 eV (about 30% of r²SCAN's gap), and four higher, by up to 0.75. Forms in five compositions were relaxed again in cells eight times as large, in r²SCAN at the lower cutoff and with no new search. Some bare vacancies then gave their electrons to the band, and fell by 0.4 to 1.5 eV (30% of r²SCAN's gap or more), so the small cell can hold forms that a film wouldn't. They were all three neutral ones whose filled level lay within 0.3 eV of the conduction edge, three of 13 from there to 0.7, and seven of nine at +1 within 0.6, but none of 13 deeper forms. With electrons kept at the defect, 39 levels moved by 0.05 eV (root mean square; 4% of that gap), and 81 formation energies by 0.06, but 20 others, in which more than five atoms move over 0.5 Å, by 0.18 (15%). Where the ionised vacancy barely stays at its site, how far it settles depends on the search. ", "lab_check": "Nothing that this method gives for defects in this film has been checked against measurements. Against six measured amorphous oxides with Sn or Mg, HSE06's gaps were on average 31% too narrow, and HISS's and DD-PBE0's 12 and 15% off (root mean squares). What follows is of the same method in oxides of In, Ga and Zn alone. We found no measured thermodynamic level or formation energy of this defect in an amorphous film, so those and their trends with composition are unchecked. In crystalline ZnO, each method makes the vacancy deep, with no stable +1 charge, as is observed. Its filled level's depth there was 32% (1.0 eV) less than its absorption peak's energy in HSE06, which misses our bar of 0.8 eV, and 9 to 11% less in DD-PBE0 and HISS. With no bar set, 53 neutral vacancies' filled levels in amorphous InGaZnO₄ were compared with the mean optical depths of states in two sorts of transistor, which were put down to vacancies only by comparison with DFT. On average HSE06's were 17 and 31% too shallow, DD-PBE0's 36 and 13% too deep, and HISS's within 15%. HSE06's gap of amorphous InGaZnO₄ is 21% under measured ones, and DD-PBE0's and HISS's are 8 to 9% over.", "cell": {"atoms": "In30 Hf10 Zn20 O85", "side_Å": 12.29, "film's_density_g/cm³": 7.16}, "site": "cell 3, site 84 (In2Hf2), an O that was chosen at random, apart from its cell's others", "that_O_in_the_perfect_film": {"its_metals_(and_how_many_O_each_has)": "Hf at 2.09 Å (6 O), Hf at 2.23 Å (6 O), In at 2.27 Å (6 O), In at 2.34 Å (6 O)", "Bader_charge_e": -1.38, "electron's_potential_energy_over_the_mean_at_O_eV": -0.13, "atoms_within_3.5_Å_xyz": "O 0.00 0.00 0.00; Hf -2.07 -0.19 0.21; Hf 0.73 -1.57 1.40; In 1.22 1.70 0.86; In 1.63 -0.46 -1.61; O -1.37 -1.63 1.50; O 1.26 0.09 2.34; O -2.14 0.74 -1.63; O 2.75 0.76 -0.27; Zn -0.63 2.04 -1.97; O 0.34 -2.03 -2.18; O 2.21 -2.03 0.02; O 0.92 2.87 -1.07; O 0.75 1.03 -2.93; O -2.59 1.24 1.47; O -2.55 -1.85 -1.04; In -1.57 -1.21 -2.79"}, "cell's_gap_eV": {"r²SCAN": 1.62, "HSE06": 2.64, "DD-PBE0": 3.35, "HISS": 3.54, "HSE06, relaxed": 2.7}, "calculated_static_permittivity_in_the_correction": 17.2, "charges": [{"charge": "+2", "starting_structures": "28, of which 7 went to another place or bonding", "film's_change": {"furthest_move": "O by 1.90 Å", "move_over_0.5_Å": "9 O, 3 Zn, 1 In and 2 Hf", "bonds_broken": "7 In–O and 6 Zn–O", "bonds_made": "6 In–O, 1 Hf–O and 6 Zn–O"}, "atoms_within_3.5_Å_xyz": "O -0.61 -1.26 0.92; Hf -1.88 0.05 0.23; O -0.89 1.68 0.77; In 1.55 -0.48 -1.74; In 1.18 2.00 0.88; O 1.53 0.00 2.09; O 2.50 0.85 -0.35; O 0.01 -1.89 -1.96; O -2.02 0.81 -1.68; Hf 1.27 -1.95 1.63; O 2.19 -1.97 -0.24; Zn -0.60 2.22 -1.99; O 0.72 1.10 -2.95; O -2.75 -1.60 -0.86; O 0.94 3.06 -1.09", "formation_energy_eV": {"r²SCAN": 3.17, "HSE06": 3.39, "DD-PBE0": 4.03, "HISS": 4.58, "HSE06, relaxed": 3.46}, "of_which_the_images'_correction_in_r²SCAN_eV": 0.21}, {"charge": "+1", "starting_structures": "5, of which 5 gave electrons to the conduction band", "no_form": "r²SCAN found none here, and the hybrids weren't tried."}, {"charge": "0", "starting_structures": "78, of which 52 gave electrons to the conduction band, 1 trapped their charge elsewhere in the film and 8 went to another place or bonding", "trapped_electrons": {"of_the_highest_filled_level": "In with 4 O has 32% (and gains 0.93 e), In with 5 O has 8% (and gains 0.20 e)", "closest_of_those_metals": "In–In at 2.99 Å, against 3.49 in the perfect film"}, "film's_change": {"furthest_move": "O by 1.98 Å", "move_over_0.5_Å": "9 O, 2 Zn and 1 Hf", "bonds_broken": "4 In–O and 3 Zn–O", "bonds_made": "3 In–O, 1 Hf–O and 2 Zn–O"}, "atoms_within_3.5_Å_xyz": "O -1.12 -1.19 0.80; O 1.05 0.16 2.01; Hf 0.71 -1.70 1.40; In 1.37 1.76 0.67; O -1.85 0.94 -1.48; Hf -2.61 -0.04 0.06; O 1.69 -1.99 -0.33; O 2.62 0.55 -0.49; In 1.65 -0.62 -2.08; Zn -0.44 2.13 -2.08; In -1.20 -1.22 -2.75; O -2.61 1.16 1.69; O 1.09 2.92 -1.17; O -0.08 3.16 1.21; O 0.92 1.12 -3.10", "trapped_electrons'_Kohn–Sham_level_eV": {"r²SCAN": -0.81, "HSE06": -1.35, "DD-PBE0": -2.02, "HISS": -1.82, "HSE06, relaxed": -1.43}, "formation_energy_eV": {"r²SCAN": 4.53, "HSE06": 3.99, "DD-PBE0": 4.01, "HISS": 4.09, "HSE06, relaxed": 3.99}}], "level_(+2/0)_from_the_conduction_edge_eV": {"r²SCAN": 0.68, "HSE06": 0.3, "DD-PBE0": -0.01, "HISS": -0.24, "HSE06, relaxed": 0.27}, "stable_charge_at_the_conduction_edge,_before_any_hop": {"r²SCAN": "+2", "HSE06": "+2", "DD-PBE0": "0", "HISS": "0", "HSE06, relaxed": "+2"}, "those_methods_agree_on_it": false, "notes": ["At charge +2, the film doesn't go back once the defect is undone, but in r²SCAN stays 0.35 eV over where it began.", "At charge 0, the first starts gave no form, so further ones moved metals or an O by 1 to 3 Å, and how fast this one arises is unknown.", "At charge 0, a start in which the vacancy went to another site lay 1.2 eV lower in the search.", "At charge 0, the film doesn't go back once the defect is undone, but in r²SCAN stays 0.46 eV over where it began."], "note_on_the_runs": "A run of rough relaxations has up to four, with the time of all and the steps of the longest.", "run_times": ["rough r²SCAN relaxations of a search, in our DFT code, 56 runs (144 to 145 atoms): 116 to 2,315 s each on 4 vCPUs (AMD EPYC, Intel Xeon).", "relaxations with a learned potential, and not DFT, 2 runs (144 atoms): 6 to 8 s each on one shared H100.", "r²SCAN relaxation and single point, in our DFT code, 5 runs (144 to 145 atoms): 267 to 585 s each on 8 vCPUs (AMD EPYC, Intel Xeon).", "single points in HSE06, DD-PBE0, HISS, with the search for lower states, in our DFT code, 3 runs (144 to 145 atoms): 47 to 64 s each on one H100.", "HSE06 relaxation and single point, in our DFT code, 3 runs (144 to 145 atoms): 23 to 24 s each on one H100.", "the molecule O₂ in each method, in our DFT code (2 atoms): 559 s on 8 vCPUs (Intel Xeon).", "r²SCAN force constants by finite differences, in our DFT code (145 atoms): 384 s on 8 vCPUs (Intel Xeon).", "single points in r²SCAN, HSE06, DD-PBE0, HISS, with the search for lower states, in our DFT code (145 atoms): 148 s on one H100.", "single points in HSE06, with the search for lower states, in our DFT code (145 atoms): 39 s on one H100."]}